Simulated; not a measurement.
{"formula": "CaLa8Y2", "space_group": "C2/m", "property": "orbital make-up of the electronic states", "method": {"name": "r²SCAN, with Löwdin's projections of the states", "program": "our DFT code", "known_error": "In our tests on 61 crystals, our DFT code and VASP agreed within 0.05 eV on a centre and 1 point on a share nine times in ten, but another choice of orbitals often changes a share by 10 to 60% of itself, and typically moves a centre by 0.1 eV, or by 0.3 for an early metal's d and 0.7 for a metal's p."}, "notes": ["Our DFT code projects the states on free atoms' orbitals, made orthogonal by Löwdin's method, and our own script averages over energy, so counts and shares are approximate.", "The remaining notes are on the crystal's structure and ground state.", "r²SCAN can give a metal moments that are too large, or that the real one lacks, and can choose the wrong order."], "caution": "Some of these results are doubtful; see the notes after them.", "structure": {"cell": {"a": 19.078, "b": 5.356, "c": 8.406, "beta": 105.09}, "sites": [["Ca", "2a", 0, 0, 0], ["La", "4i", 0.0918, 0, 0.4575], ["La", "4i", 0.1858, 0, 0.9016], ["La", "4i", 0.3608, 0, 0.8069], ["La", "4i", 0.4532, 0, 0.2843], ["Y", "4i", 0.2725, 0, 0.3669]], "relaxed_in": "r²SCAN", "starting_structure": "a calculated one from the Alexandria database"}, "values": {"filled_shells": null, "shares_at_the_fermi_level_percent": null}, "ground_state": {"method": "r²SCAN", "program": "our DFT code", "energy_above_hull_meV_per_atom": 37, "magnetic_order": "antiferromagnetic"}, "notes_on_the_results": {"notes": ["A run for this analysis departs from the ground state's: a moment differs by 0.50 μB. So one of the two isn't converged, or they are in different states. For that reason its figures, which follow, don't count as the crystal's values. Filled states per atom, of the shells that this analysis covers, with their centre, and in brackets their mean energies around the 10% and the 90% mark: La 5d, 2.4 electrons at −0.81 eV (−1.70 to −0.15); La 4f, 0.1 electrons at −0.48 eV (−1.21 to −0.07); Y 4d, 1.8 electrons at −0.72 eV (−1.51 to −0.13). Energies are from the Fermi level, and states are counted down to −12 eV, or −17 for La 5d and Y 4d. A shell may have gaps between its marks, and a little weight in a distant band can pull either one far out. The d shells of La and Y are wide enough to take in part of their neighbours' states, so their counts can be too high. The f shell of La is empty in the free atom, so what is counted in it is mixed in from other states, and depends much on the projection.", "A run for this analysis departs from the ground state's: a moment differs by 0.50 μB. So one of the two isn't converged, or they are in different states. For that reason its figures, which follow, don't count as the crystal's values. States at the Fermi level, per eV and per atom of each element: Ca 3d 0.379, La 5d 1.116, La 4f 0.103 and Y 4d 1.043. So the states there are 3% Ca 3d, 66% La 5d, 6% La 4f, 15% Y 4d and 9% in other orbitals. The d shells of La and Y are wide enough to take in part of their neighbours' states, so their shares can be too high. The f shell of La is empty in the free atom, so its share depends much on the projection. All the states, of both spins, per eV and atom: 1.226 at the Fermi level. Below it they average 1.651 over 0.3 eV and 1.506 over 1.5 eV, and above it 1.489 and 1.712. Within 1.5 eV of the Fermi level, and averaged over about 0.1 eV, that density is highest (2.05) at +1.05 eV. It is lowest (0.89) at the lower end of that range.", "The remaining notes are on the crystal's structure and ground state.", "Against the structure on which the magnetic orders were first compared, the lowest one's relaxation strains the crystal by up to 1.2% and shifts atoms by up to 0.11 Å."]}, "run_times": {"this_property": ["Our DFT code, r²SCAN single point with density of states, 4 runs (22 atoms, 147 k-points, 676-point k-mesh for the density of states, spin-polarised): 19 to 26 min each on 16 vCPUs (AMD EPYC), summing to 87 min.", "Our DFT code, r²SCAN single point with density of states, 4 runs (22 atoms, 484 k-points, 676-point k-mesh for the density of states, spin-polarised): 77 to 89 min each on 32 vCPUs (AMD EPYC), summing to 5.6 h.", "Together these used 202 vCPU-hours.", "Of these, the runs added for the analysis of the shells (methods run: r²SCAN) used 96 vCPU-hours.", "Of these, the runs added for the analysis of the Fermi level (methods run: r²SCAN) used 106 vCPU-hours.", "A calculation may also rest on runs that weren't added for it."]}}